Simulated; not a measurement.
{"formula": "CePtCl6", "space_group": "C2/m", "property": "Bader charges", "method": {"name": "r²SCAN+rVV10, with Bader's analysis of the density", "program": "our DFT code", "known_error": "In our tests on over 100 crystals, our DFT code's and VASP's mean charges of an element differed by 0.01 e in the median, and by about 0.3 e at most, in perchlorates, where our DFT code's match a calculation with all the electrons."}, "notes": ["Sites are numbered by element in the order of the structure's list, and are given only where an element's atoms differ by 0.05 e or more.", "A Bader charge is not an oxidation state: in a salt it's usually smaller, and in an alloy it also counts how the atoms share the space.", "Our own script averages the atoms' charges, and gives any maximum of the density on a bond between two like atoms of a non-metal or metalloid to those atoms.", "The values leave out spin–orbit coupling.", "The remaining notes are on the crystal's structure and ground state.", "With spin–orbit coupling a gap in r²SCAN+rVV10 is usually too narrow, so it needn't be nearer the real one than the gap without."], "caution": "The crystal's structure or ground state is in some doubt; see the notes after the results.", "structure": {"cell": {"a": 6.724, "b": 10.458, "c": 7.293, "beta": 121.85}, "sites": [["Ce", "2a", 0, 0, 0], ["Pt", "2c", 0, 0, 0.5], ["Cl", "4i", 0.4415, 0, 0.2243], ["Cl", "8j", 0.0152, 0.1648, 0.7204]], "relaxed_in": "r²SCAN+rVV10", "starting_structure": "a calculated one from the Alexandria database"}, "values": {"mean_charges_e": {"Ce": 2.18, "Pt": 0.69, "Cl": -0.48}, "charges_of_unlike_sites_e": {"Cl1": -0.54, "Cl2": -0.45}, "mean_basin_volumes_Å3": {"Ce": 18.1, "Pt": 19.8, "Cl": 29.8}}, "ground_state": {"method": "r²SCAN+rVV10", "program": "our DFT code", "energy_above_hull_meV_per_atom": 122, "magnetic_order": "none"}, "notes_on_the_results": {"notes": ["The remaining notes are on the crystal's structure and ground state.", "In our tests on compounds of Rh, Ir, Pd, Pt or Au with oxygen or a halogen, so narrow a gap in r²SCAN+rVV10 was typically 45 to 65% narrower than HSE06's, which may itself be too wide."]}, "run_times": {"this_property": ["Our DFT code, r²SCAN+rVV10 single point with Bader charges (8 atoms, 180 k-points): 91 s on 4 vCPUs (Intel Xeon)."]}}